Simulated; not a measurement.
{"formula": "K2In2B2P4O16(OH)2", "space_group": "P-1", "property": "surface energy and band edges", "of": {"face": "(1 2 0)", "termination": "O, with O at 0.40 Å and O at 0.71 Å beneath it as cut"}, "method": {"name": "r²SCAN on a slab, with HSE06 for the band edges that are marked so", "program": "dft", "known_error": "In our tests on ten faces, ionisation energies were on average 0.4 eV off in HSE06 and 0.8 in r²SCAN, and up to 1.1 and 1.7 too low (MgO), and seven faces' affinities 0.3 and 0.4 eV off on average, and up to 0.9 and 1.2; the surface energy is untested."}, "notes": ["The cut parts groups that share a corner in the crystal, and leaves the bridging O on only one of them. Such a face may bond again in a way that wasn't found, and lie much lower.", "The band edges are the crystal's own, and leave out the face's states in the gap.", "The cut isn't flat, but goes round some atoms.", "The cut breaks 7.3 K–O (2.78 to 3.00 Å), 3.7 In–O (2.14 Å) and 1.8 B–O (1.48 Å) bonds per nm², for the two new faces together.", "The slab is bare and stoichiometric. A learned potential (PET-OMat) chose its cut and starting positions, from which r²SCAN relaxed it, with its middle held. A reconstruction may have been missed.", "The remaining notes are on the crystal's structure and ground state.", "The gap in r²SCAN is typically 20 to 30% too narrow, by our tests."], "caution": "Some of these results are doubtful; see the notes after them.", "values": {"surface_energy_J_per_m2": 0.58, "ionisation_energy_eV": 8.36, "electron_affinity_eV": 3.24, "ionisation_energy_hse06_eV": 9.24, "electron_affinity_hse06_eV": 2.92, "gap_at_face_eV": 3.7, "filled_surface_states_above_valence_top_eV": 1.15, "empty_surface_states_below_conduction_bottom_eV": 0.27, "tensile_surface_stress_averaged_over_directions_N_per_m": 0.8, "outer_atoms_move_out_from_slab_middle_A": {"O": -0.29}}, "structure": {"cell": {"a": 5.273, "b": 8.216, "c": 8.475, "alpha": 88.57, "beta": 79.77, "gamma": 87.03}, "sites": [["K", "2i", 0.2207, 0.3252, 0.1127], ["In", "2i", 0.2245, 0.8071, 0.2001], ["H", "2i", 0.0686, 0.8648, 0.5227], ["B", "2i", 0.3927, 0.7347, 0.5572], ["P", "2i", 0.282, 0.9332, 0.8118], ["P", "2i", 0.3058, 0.4254, 0.6981], ["O", "2i", 0.0229, 0.9785, 0.7578], ["O", "2i", 0.0583, 0.3699, 0.7996], ["O", "2i", 0.2392, 0.8058, 0.9481], ["O", "2i", 0.2205, 0.8157, 0.4569], ["O", "2i", 0.2449, 0.6045, 0.6496], ["O", "2i", 0.3689, 0.3239, 0.5423], ["O", "2i", 0.4129, 0.0811, 0.8557], ["O", "2i", 0.4694, 0.5853, 0.2108], ["O", "2i", 0.4669, 0.849, 0.6682]], "relaxed_in": "r²SCAN", "starting_structure": "a calculated one from the Materials Project", "slab": {"atoms": 180, "thickness_A": 19.8, "surface_cell": {"a": 8.48, "b": 13.03, "gamma": 82.6}}}, "ground_state": {"method": "r²SCAN", "program": "dft", "energy_above_hull_meV_per_atom": 0, "magnetic_order": "none"}, "notes_on_the_results": {"notes": ["Relaxing moves O atoms by up to 1.3 Å, so the values are of a face that has rearranged, and may no longer end as it was cut.", "The face's states suggest that broken B–O bonds are left dangling, and a face that rebonds can have a far lower energy and other band edges."]}, "run_times": {"this_property": ["The learned potential PET-OMat, first guess at the structure, which DFT may not use (30 atoms): 22 s on 4 vCPUs (Intel Xeon).", "The learned potential PET-OMat, screening and relaxations of candidate slabs, 4 runs: from 5.0 min (at most 128 atoms, 1 face) to 17 min (at most 128 atoms, 13 faces) on 16 vCPUs (AMD EPYC), summing to 36 min.", "r²SCAN relaxation in a fixed cell, 6 runs (cell with vacuum): from 35 s (60 atoms, 8 k-points, 9 steps) to 2.1 min (120 atoms, 4 k-points, 15 steps) on 16 vCPUs (AMD EPYC), summing to 8.8 min.", "r²SCAN single point, 12 runs: from 9 s (30 atoms, 48 k-points) to 96 s (180 atoms, 6 k-points, cell with vacuum) on 16 vCPUs, summing to 5.8 min.", "r²SCAN single point with band energies, 3 runs (cell with vacuum): from 68 s (90 atoms, 8 k-points, bands at 22 k-points) to 3.2 min (180 atoms, 6 k-points, bands at 17 k-points) on 16 vCPUs (AMD EPYC), summing to 5.9 min.", "r²SCAN single point with band energies, 2 runs (30 atoms, bands at 1 k-point): 14 s (18 k-points) and 16 s (24 k-points) on 4 vCPUs (AMD EPYC).", "HSE06 single point with band energies (30 atoms, 18 k-points, bands at 2 k-points): 23 s on 16 vCPUs (AMD EPYC).", "HSE06 single point, 3 runs (cell with vacuum): from 62 s (60 atoms, 6 k-points) to 1.7 min (120 atoms, 2 k-points) on 16 vCPUs (AMD EPYC), summing to 4.1 min.", "Together these used 16 vCPU-hours.", "These runs were for 3 cuts of its faces together."]}}